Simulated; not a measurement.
{"formula": "La12Co5Sn", "space_group": "Immm", "property": "Bader charges", "method": {"name": "r²SCAN, with Bader's analysis of the density", "program": "our DFT code", "known_error": "In our tests on over 100 crystals, our DFT code's and VASP's mean charges of an element differed by 0.01 e in the median, and by about 0.3 e at most, in perchlorates, where our DFT code's match a calculation with all the electrons."}, "notes": ["Sites are numbered by element in the order of the structure's list, and are given only where an element's atoms differ by 0.05 e or more.", "A Bader charge is not an oxidation state: in a salt it's usually smaller, and in an alloy it also counts how the atoms share the space.", "Our own script averages the atoms' charges, and gives any maximum of the density on a bond between two like atoms of a non-metal or metalloid to those atoms.", "Electrons between the atoms, as in an electride, count as an atom's unless the density has a maximum there.", "The values leave out spin–orbit coupling.", "The remaining notes are on the crystal's structure and ground state.", "r²SCAN puts the magnetic metals Cr, Fe and Co too low in energy beside many of their compounds, so one that has been made can seem unstable, most of all where that element is among its competing phases.", "r²SCAN can give a metal moments that are too large, or that the real one lacks, and can choose the wrong order."], "caution": "The crystal's structure or ground state is in some doubt; see the notes after the results.", "values": {"mean_charges_e": {"La": 0.77, "Co": -1.47, "Sn": -1.88}, "charges_of_unlike_sites_e": {"La1": 0.57, "La2": 0.83, "La3": 0.91, "Co1": -1.49, "Co2": -1.42, "Co3": -1.51}, "mean_basin_volumes_Å3": {"La": 28.6, "Co": 23.9, "Sn": 44.7}}, "structure": {"cell": {"a": 9.631, "b": 10.085, "c": 10.452}, "sites": [["La", "8l", 0, 0.1907, 0.2103], ["La", "8m", 0.3177, 0, 0.3306], ["La", "8n", 0.3046, 0.1723, 0], ["Co", "2a", 0, 0, 0], ["Co", "4g", 0, 0.3099, 0], ["Co", "4j", 0.5, 0, 0.1452], ["Sn", "2c", 0.5, 0.5, 0]], "relaxed_in": "r²SCAN", "starting_structure": "a calculated one from the Alexandria database"}, "ground_state": {"method": "r²SCAN", "program": "our DFT code", "energy_above_hull_meV_per_atom": 42, "magnetic_order": "antiferromagnetic"}, "notes_on_the_results": {"notes": ["The remaining notes are on the crystal's structure and ground state.", "The crystal's relaxation moved far from the starting structure."]}, "run_times": {"this_property": ["Our DFT code, r²SCAN single point with Bader charges (36 atoms, 96 k-points, spin-polarised): 7.5 min on 16 vCPUs (AMD EPYC)."]}}